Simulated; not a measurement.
{"formula": "C7H4N3OTl", "space_group": "P-1", "property": "spin–orbit splittings at the band edges", "method": {"name": "r²SCAN with spin–orbit coupling", "program": "dft", "known_error": "In our tests on 11 semiconductors with no atom heavier than tellurium, r²SCAN's split-off energies were typically 5% under the measured ones (in Carrier and Wei, arXiv:cond-mat/0403409), while its gaps are usually too narrow, and its spin splittings have had only one test against measurement (Sakano et al., arXiv:1205.3005)."}, "notes": ["The bands, and so the gap, were made self-consistent with spin–orbit coupling, with no atom moved.", "The crystal has an inversion, which with time reversal keeps every level twofold, so no band's spins are split.", "Coordinates of k are in the reciprocal axes of the conventional cell.", "The remaining notes are on the crystal's structure and ground state.", "The gap in r²SCAN+rVV10 is typically 20 to 30% too narrow, by our tests."], "structure": {"cell": {"a": 3.644, "b": 9.449, "c": 11.804, "alpha": 68.33, "beta": 87.68, "gamma": 79.98}, "sites": [["Tl", "2i", 0.1456, 0.45, 0.3653], ["C", "2i", 0.0368, 0.0442, 0.2408], ["C", "2i", 0.0692, 0.1288, 0.1168], ["C", "2i", 0.09, 0.7163, 0.9311], ["C", "2i", 0.1662, 0.8786, 0.6892], ["C", "2i", 0.2133, 0.8824, 0.2957], ["C", "2i", 0.2795, 0.6497, 0.8542], ["C", "2i", 0.4129, 0.8084, 0.2206], ["O", "2i", 0.3614, 0.6593, 0.4528], ["N", "2i", 0.1952, 0.804, 0.4132], ["N", "2i", 0.3187, 0.7299, 0.7354], ["N", "2i", 0.4207, 0.2548, 0.8378], ["H", "2i", 0.062, 0.6499, 0.0269], ["H", "2i", 0.2025, 0.9392, 0.5926], ["H", "2i", 0.2224, 0.0754, 0.0581], ["H", "2i", 0.4031, 0.5279, 0.8871]], "relaxed_in": "r²SCAN+rVV10", "starting_structure": "a measured one from the Crystallography Open Database"}, "values": {"r²SCAN_gap_without_the_coupling_eV": 1.96, "r²SCAN_gap_with_the_coupling_eV": 1.94, "valence_top_at": "Γ", "conduction_bottom_at": "zone-boundary point k = (0.5, 0, 0)", "valence_spin_splitting_meV": 0, "valence_spin_splitting_coefficient_α_eV_Å": 0, "conduction_spin_splitting_meV": 0, "conduction_spin_splitting_coefficient_α_eV_Å": 0}, "ground_state": {"method": "r²SCAN+rVV10", "program": "dft", "energy_above_hull_meV_per_atom": 366, "magnetic_order": "none"}, "notes_on_the_results": {"notes": ["Without the coupling, neither edge is a threefold level that lies clear of the other bands, so no split-off energy is given."]}, "run_times": {"this_property": ["r²SCAN single point, 2 runs (32 atoms): 7 s (32 k-points) and 18 s (120 k-points) on 16 vCPUs (AMD EPYC).", "r²SCAN single point with band energies, 2 runs (32 atoms, 32 k-points): 14 s (bands at 29 k-points) and 15 s (bands at 105 k-points) on 16 vCPUs (AMD EPYC).", "r²SCAN+SOC single point with band energies (32 atoms, 32 k-points, with a search for the band edges over many further k-points): 28 s on 16 vCPUs (AMD EPYC).", "Together these used 22 vCPU-minutes."]}}